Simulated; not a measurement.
{"formula": "Mg2Pd9As", "space_group": "P4/mmm", "property": "Bader charges", "method": {"name": "r²SCAN, with Bader's analysis of the density", "program": "our DFT code", "known_error": "In our tests on over 100 crystals, our DFT code's and VASP's mean charges of an element differed by 0.01 e in the median, and by about 0.3 e at most, in perchlorates, where our DFT code's match a calculation with all the electrons."}, "notes": ["Sites are numbered by element in the order of the structure's list, and are given only where an element's atoms differ by 0.05 e or more.", "A Bader charge is not an oxidation state: in a salt it's usually smaller, and in an alloy it also counts how the atoms share the space.", "Our own script averages the atoms' charges, and gives any maximum of the density on a bond between two like atoms of a non-metal or metalloid to those atoms.", "Electrons between the atoms, as in an electride, count as an atom's unless the density has a maximum there."], "values": {"mean_charges_e": {"Mg": 1.62, "Pd": -0.38, "As": 0.2}, "charges_of_unlike_sites_e": {"Pd1": -0.07, "Pd2": -0.54, "Pd3": -0.56, "Pd4": -0.29}, "mean_basin_volumes_Å3": {"Mg": 5.4, "Pd": 17.3, "As": 15.1}}, "structure": {"cell": {"a": 3.915, "c": 11.852}, "sites": [["Mg", "2g", 0, 0, 0.3346], ["Pd", "1c", 0.5, 0.5, 0], ["Pd", "2e", 0, 0.5, 0.5], ["Pd", "2h", 0.5, 0.5, 0.3315], ["Pd", "4i", 0, 0.5, 0.1639], ["As", "1a", 0, 0, 0]], "relaxed_in": "r²SCAN", "starting_structure": "a calculated one from the Alexandria database"}, "ground_state": {"method": "r²SCAN", "program": "our DFT code", "energy_above_hull_meV_per_atom": 86, "magnetic_order": "none"}, "run_times": {"this_property": ["Our DFT code, r²SCAN single point with Bader charges (12 atoms, 486 k-points): 21 s on 4 vCPUs (AMD EPYC)."]}}